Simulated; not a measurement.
{"formula": "NaCuH3", "space_group": "P-1", "property": "orbital make-up of the electronic states", "method": {"name": "r²SCAN, with Löwdin's projections of the states", "program": "our DFT code", "known_error": "In our tests on 61 crystals, our DFT code and VASP agreed within 0.05 eV on a centre and 1 point on a share nine times in ten, but another choice of orbitals often changes a share by 10 to 60% of itself, and typically moves a centre by 0.1 eV, or by 0.3 for an early metal's d and 0.7 for a metal's p."}, "notes": ["Our DFT code projects the states on free atoms' orbitals, made orthogonal by Löwdin's method, and our own script averages over energy, so counts and shares are approximate.", "A shell's centre is the mean energy of the middle 80% of its filled states, over all its element's atoms, and its marks are the means around their 10% and 90% points. Its count includes its share of the bonds, so a formally empty shell has one too.", "Energies are from the valence-band top, and states are counted down to −12 eV. A shell may have gaps between its marks, so its centre is a mean and needn't be a level. Weight in a distant band can pull a mark far out, and the centre too.", "The shares of the highest filled and the lowest empty state are means over any states that are degenerate with them. Those within 0.3 eV can differ, since a flatter band nearby can outweigh that state.", "The remaining notes are on the crystal's structure and ground state.", "The gap in r²SCAN is typically 20 to 30% too narrow, by our tests."], "caution": "Some of these results are doubtful; see the notes after them.", "values": {"filled_shells": {"Cu 3d": {"electrons_per_atom": 9.8, "centre_eV": -2.39, "lower_mark_eV": -4.5, "upper_mark_eV": -1.3}, "H 1s": {"electrons_per_atom": 1.3, "centre_eV": -5.4, "lower_mark_eV": -8.1, "upper_mark_eV": -1.0}}, "shares_within_0.3_eV_of_the_valence_band_top_percent": {"Cu 3d": 50, "H 1s": 43, "the rest": 8}, "shares_within_0.3_eV_of_the_conduction_band_bottom_percent": {"H 1s": 13, "Cu 3d": 3, "the rest": 84}, "shares_of_the_highest_filled_state_percent": {"Cu 3d": 49, "H 1s": 47, "the rest": 4}, "shares_of_the_lowest_empty_state_percent": {"H 1s": 11, "Cu 3d": 2, "the rest": 87}}, "structure": {"cell": {"a": 4.574, "b": 5.525, "c": 5.565, "alpha": 81.69, "beta": 76.91, "gamma": 77.38}, "sites": [["Na", "1a", 0, 0, 0], ["Na", "1h", 0.5, 0.5, 0.5], ["Cu", "2i", 0.2511, 0.0196, 0.4762], ["H", "2i", 0.0416, 0.4794, 0.0527], ["H", "2i", 0.0834, 0.8102, 0.3886], ["H", "2i", 0.4638, 0.8634, 0.7]], "relaxed_in": "r²SCAN", "starting_structure": "a calculated one from the Alexandria database"}, "ground_state": {"method": "r²SCAN", "program": "our DFT code", "energy_above_hull_meV_per_atom": 49, "magnetic_order": "none"}, "notes_on_the_results": {"notes": ["The rest of the states lies in shells that aren't named, such as most elements' outer s, or in no orbital, as between the atoms. At the conduction-band bottom it is so large that the named shells are a poor description. Most metals' empty p shells aren't projected on, so their neighbours' counts and shares take in part of that weight."]}, "run_times": {"this_property": ["Our DFT code, r²SCAN single point with density of states (10 atoms, 150 k-points, 1,573-point k-mesh for the density of states): 25 s on 16 vCPUs (Intel Xeon)."]}}